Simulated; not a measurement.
{"series": "WO2I2*, on the clean faces of conductors", "what_changes": "the face", "about": "These values are gathered from the members' own records, and the series may have further members that aren't given here. A pair of members is compared in the methods that have both. The methods disagree on it if two put it in opposite orders, each by more than any stated margin, and it's otherwise too close to tell if one is within that margin. Signs are counted likewise. A percentage is null where the mean size is within the margin. Agreement between methods doesn't show that they're right.", "quantities": [{"quantity": "the energy of WO2I2(g) → WO2I2*, in eV", "methods_and_checks": ["Plane-wave PAW DFT. rev-vdW-DF2 made the structures and vibrations, from starts that learned potentials proposed, and r²SCAN+rVV10, optB88-vdW and RPBE are single points on those structures. optB88-vdW is close kin to rev-vdW-DF2, so their agreement shows little, and RPBE has no dispersion, so it binds large fragments too weakly. A star marks what is adsorbed. Each fragment is alone in its cell on a clean face, where a film that grows is crowded and rough. Energies are electronic, with no zero-point energy unless they say so. Against 9 binding energies of H, O and small molecules on Ru, Rh and Ir, derived from measurements, the mean absolute error was 0.33 eV (29% of the mean size) in rev-vdW-DF2, 0.49 (43%) in r²SCAN+rVV10, 0.33 (29%) in optB88-vdW and 0.29 (25%) in RPBE. In rev-vdW-DF2, all of them were too strong. RPBE's error is mostly that of NH₃ and two alkanes, which it binds too weakly or not at all. In rev-vdW-DF2, 7 differences between them of over 0.2 eV (0.61 on average) were 25% off, and 100% had the right sign. So rev-vdW-DF2 missed our pass mark (0.2 eV and 25%, with differences under 50% off and 85% right in sign). Trends between faces are barely tested. No measured case had a halogen, a precursor or a large ligand, or was on Mo or a compound. In all 26 whole reactions that were checked against tabulated enthalpies (of metal halides, carbonyls and RuO₄), all four methods put the way from the gaseous precursor to the film too far uphill, by a mean 1.6 to 1.9 eV a molecule (47% to 57% of the mean size). Their spread doesn't show this error, and how it's shared among the steps is unknown."], "members": [{"member": "W(110)", "note": "In DFT 2 of its 6 starts didn't stay whole, and the lowest of those became WO2* + 2 I*, so this minimum may be a high and short-lived one, whose energy is no guide to how strongly the face binds it.", "rev-vdW-DF2": -5.42, "r²SCAN+rVV10": -6.04, "optB88-vdW": -5.29, "RPBE": -3.49}, {"member": "tetragonal WSi₂(112)", "note": "It moves an atom of the slab by 1.31 Å, so it doesn't simply lie on the face as that was cut. In DFT 1 of its 5 starts didn't stay whole, and the lowest of those became WO2I* + I*, so this minimum may be a high and short-lived one, whose energy is no guide to how strongly the face binds it.", "rev-vdW-DF2": -3.14, "r²SCAN+rVV10": -3.48, "optB88-vdW": -3.21, "RPBE": -1.5}], "agreement": {"margin": 0.05, "all methods but RPBE": {"on_each_member's_sign": {"agree": 2, "disagree": 0}, "on_each_pair's_order": {"agree": 1, "disagree": 0}}, "all methods": {"on_each_member's_sign": {"agree": 2, "disagree": 0}, "on_each_pair's_order": {"agree": 1, "disagree": 0}}, "r²SCAN+rVV10 against rev-vdW-DF2": {"on_each_member's_sign": {"agree": 2, "disagree": 0}, "on_each_pair's_order": {"agree": 1, "disagree": 0}, "mean_difference": -0.48, "mean_absolute_difference_as_percent_of_the_mean_size": 11.2, "mean_absolute_difference_in_changes_between_members_as_percent_of_their_mean_size": 12.3}, "optB88-vdW against rev-vdW-DF2": {"on_each_member's_sign": {"agree": 2, "disagree": 0}, "on_each_pair's_order": {"agree": 1, "disagree": 0}, "mean_difference": 0.03, "mean_absolute_difference_as_percent_of_the_mean_size": 2.3, "mean_absolute_difference_in_changes_between_members_as_percent_of_their_mean_size": 8.8}, "RPBE against rev-vdW-DF2": {"on_each_member's_sign": {"agree": 2, "disagree": 0}, "on_each_pair's_order": {"agree": 1, "disagree": 0}, "mean_difference": 1.78, "mean_absolute_difference_as_percent_of_the_mean_size": 41.7, "mean_absolute_difference_in_changes_between_members_as_percent_of_their_mean_size": 12.7}}}]}